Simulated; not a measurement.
{"material": "amorphous HfO₂", "defect": "S in place of Hf", "method": "These results are calculated by density functional theory, in the hybrid HSE06 unless a key names another functional. The film is modelled by 6 periodic cells, with no surface, which were chosen from 12 for a low energy and a wide gap. First the learned potential PET-MAD-S 1.6 quenched them from the melt at about 70 K/ps, with springs to keep hot anions from pairing. r²SCAN then aged each by keeping whichever of over 100 local disturbances lowered it, and r²SCAN+rVV10 relaxed it to zero stress. Plain r²SCAN then relaxed its atoms once more. Each site is a random Hf atom of a cell. The film only relaxes about the defect, and isn't melted or annealed with it, so an impurity that was there during growth may be bonded otherwise. Our plane-wave PAW DFT code relaxed each charge at fixed volume and spin, first in r²SCAN (500 eV) from distorted starts and from the neighbouring charges' structures, and then in HSE06 (450 eV) from the best of those, at Γ. Spin–orbit coupling and zero-point motion are left out. Charged cells have Kumagai and Oba's correction, and vertical levels that of Gake et al., both in our own code, with the film's dielectric constants from perturbation theory in r²SCAN, at Γ in one to three of its cells.", "known_error": "In our tests, mostly on vacancies, H and main-group guests in oxides and nitrides, a site's thermodynamic level in HSE06 moved by 0.05 eV in VASP at the same structures (root mean square), by 0.2 in a cell four times as large, and by 0.2 with 60% more starts, which moved a mean of six sites by 0.1. Most hardly moved, and a few by 1 eV or more. Those starts moved HSE06's vertical levels by 0.4 eV, and formation energies in both HSE06 and r²SCAN by 0.2, apart from two sites in Si₃N₄. Where we compared them, HSE06's gaps of such cells lay from about 1.5 eV under measured ones (SiO₂ and AlN) to about 1 over (Nb₂O₅), so whether a level near an edge is in a real film's gap isn't settled.", "check_against_measurements": "In HSE06, eleven vertical levels in amorphous oxides were 0.9 eV from measured absorption, photoemission and detrapping energies (root mean square), which misses our bar of 0.6, though an absorption also has the attraction that these leave out. The error in a change was 1.2 eV, against 2.1 for predicting none. HSE06's thermodynamic levels in two silicate glasses failed against redox potentials in melts: under 80% of pairs were in order, and changes were worse than predicting none. A melt compensates each charge and these cells don't, and the errors follow the defect's charge, by about 1 eV for each unit.", "definitions": "A level is the Fermi level at which two relaxed charges are equal in energy, whatever barrier lies between them. A vertical level keeps the atoms of its first charge, and has no attraction between electron and hole. Each method's edges are its own highest filled and lowest empty levels of the same cell with nothing added. They can be tail states, and they and the film's own traps can lie on the miscoordinated atoms that a fast quench leaves. U is the level at which a charge gains an electron less that at which it loses one. It is given only at sites where every carrier is on or beside the defect, and the spin on the S changes in both steps with no bond between anions made or broken, so its mean needn't be the difference of the mean levels. A carrier counts as spread if under about half of it lies in a sphere of 15 atoms' volume. So small a cell can't hold a shallow, hydrogen-like state. A state with no unpaired electron is spin-restricted. Each method has its own state of each charge, which is the lowest that it found, except that one with a spread carrier has to be 0.7 eV lower to count, and one with a carrier trapped elsewhere 0.5 eV. Charges that weren't tried can be lower, as the film itself can trap further carriers. A bond is any contact within 0.45 Å of the covalent radii's sum that no third atom bridges at over 80°. Formation energies have the Fermi level at the method's own valence edge, and exchange atoms with orthorhombic S₈ and hcp Hf. They leave out what the glass itself gained, where undoing the defect shows a gain. If the S held all the change, its formal valence would be the charge plus 4. An atom's spin or share is that in its Voronoi cell.", "charges_tried": ["+2", "+1", "0", "−1"], "site": "2 of 6", "place_angstrom": [4.4, 6.13, 4.87], "bonds_of_the_Hf_that_was_there_in_r2scan": "O at 2.04, O at 2.06, O at 2.07, O at 2.08, O at 2.19, O at 2.25, O at 2.69 Å", "the_host_cells_atoms_by_number_of_bonds_in_r2scan": {"Hf": {"6": 9, "7": 20, "8": 6, "9": 1}, "O": {"2": 1, "3": 37, "4": 32, "5": 2}}, "structure_before_relaxing_made_from_the_r2scan_host": {"lattice_angstrom": [[10.716, 0.198, -0.135], [0.195, 10.856, 0.181], [-0.131, 0.181, 10.721]], "positions_angstrom": {"Hf1": [1.67, 3.96, 5.41], "Hf2": [6.84, 9.04, 3.73], "Hf3": [1.4, 0.49, 5.13], "Hf4": [10.37, 1.7, 2.47], "Hf5": [6.75, 5.89, 2.44], "Hf6": [5.94, 1.47, 8.75], "Hf7": [9.3, 11.17, 10.78], "Hf8": [10.06, 5.91, 7.61], "Hf9": [9.34, 3.9, 4.69], "Hf10": [2.89, 4.46, 9.14], "Hf11": [5.9, 4.32, 7.35], "Hf12": [5.94, 4.17, 10.67], "Hf13": [2.96, 1.64, 7.52], "Hf14": [10.06, 9.2, 4.92], "Hf15": [5.26, 6.97, 9.06], "Hf16": [3.14, 9.58, 9.57], "Hf17": [7.66, 6.71, 5.67], "Hf18": [6.6, 9.41, 0.5], "Hf19": [2.44, 4.19, 1.81], "Hf20": [4.82, 9.37, 6.46], "Hf21": [9.97, 4.2, 0.06], "Hf22": [1.61, 8.99, 2.24], "Hf23": [10.19, 6.52, 2.88], "Hf24": [7.77, 9.19, 8.01], "Hf25": [6.88, 1.93, 2.2], "Hf26": [0.23, 10.12, 8.13], "Hf27": [4.11, 7.13, 1.28], "Hf28": [2.0, 7.46, 6.84], "Hf29": [1.72, 1.21, 0.14], "Hf30": [8.98, 7.84, 10.76], "Hf31": [9.47, 2.66, 7.6], "Hf32": [4.57, 2.64, 4.63], "Hf33": [1.31, 6.86, 10.36], "Hf34": [4.22, 10.75, 2.73], "Hf35": [7.54, 0.67, 5.51], "O36": [5.91, 6.32, 6.53], "O37": [1.08, 9.46, 6.24], "O38": [8.3, 10.36, 4.19], "O39": [10.89, 7.74, 1.1], "O40": [1.42, 5.94, 8.25], "O41": [3.9, 3.96, 0.49], "O42": [8.36, 4.91, 6.44], "O43": [4.77, 8.72, 10.52], "O44": [1.63, 2.27, 1.87], "O45": [2.92, 12.92, 5.52], "O46": [9.86, 4.17, 8.78], "O47": [5.77, 6.01, 0.48], "O48": [3.08, 4.05, 3.8], "O49": [10.38, 2.18, 0.23], "O50": [2.34, 2.45, 9.4], "O51": [8.77, 2.79, 3.06], "O52": [10.02, 6.48, 9.68], "O53": [5.26, 10.09, 4.49], "O54": [4.22, 5.5, 7.98], "O55": [8.57, 6.46, 1.55], "O56": [6.48, 1.84, 4.32], "O57": [3.57, 8.38, 7.98], "O58": [6.67, 10.97, 7.29], "O59": [7.33, 10.84, 9.79], "O60": [0.13, 5.08, 4.43], "O61": [7.0, 8.8, 5.87], "O62": [0.42, 2.4, 4.34], "O63": [8.83, 2.14, 5.75], "O64": [1.35, 4.74, 10.56], "O65": [10.68, 10.97, 4.02], "O66": [6.36, 8.0, 1.96], "O67": [7.37, 2.75, 7.96], "O68": [8.59, 9.35, 1.06], "O69": [3.64, 8.67, 2.54], "O70": [2.53, 3.62, 7.25], "O71": [4.54, 1.8, 2.78], "O72": [8.55, 0.98, 1.52], "O73": [10.65, 4.05, 6.44], "O74": [2.51, 5.83, 5.66], "O75": [3.22, 0.0, 0.67], "O76": [6.55, 5.36, 8.98], "O77": [4.63, 5.95, 2.85], "O78": [8.79, 7.82, 4.11], "O79": [1.26, 8.44, 8.75], "O80": [4.18, 0.38, 8.78], "O81": [0.54, 10.55, 1.32], "O82": [3.32, 10.74, 6.54], "O83": [2.19, -0.24, 3.37], "O84": [8.21, 5.38, 3.88], "O85": [5.37, 4.34, 5.25], "O86": [2.31, 6.24, 1.68], "O87": [6.34, 3.89, 2.11], "O88": [6.27, 7.04, 4.18], "O89": [4.9, 2.24, 6.76], "O90": [5.87, 8.63, 8.04], "O91": [10.81, 4.87, 1.8], "O92": [6.27, 1.91, 0.17], "O93": [0.72, 1.14, 7.0], "O94": [8.09, 4.01, 0.23], "O95": [6.27, 10.57, 2.16], "O96": [10.72, 7.36, 6.23], "O97": [2.37, 8.43, 0.4], "O98": [3.75, 7.97, 5.53], "O99": [9.25, 10.14, 6.7], "O100": [8.51, 7.34, 7.49], "O101": [0.61, 8.02, 3.7], "O102": [9.55, 9.42, 9.36], "O103": [4.92, 3.32, 8.99], "O104": [7.22, 8.08, 9.89], "O105": [3.35, 6.57, 10.04], "O106": [1.63, 10.9, 9.43], "O107": [9.58, 1.03, 8.72], "S108": [4.4, 6.13, 4.87]}}, "gap_in_hse06_ev": 5.43, "gap_in_r2scan_ev": 4.33, "levels": [{"charges": "+2/+1", "above_valence_edge_in_hse06_ev": 3.56, "below_conduction_edge_in_hse06_ev": 1.88, "above_valence_edge_in_r2scan_ev": 2.5}, {"charges": "+1/0", "above_valence_edge_in_hse06_ev": 1.48, "below_conduction_edge_in_hse06_ev": 3.95, "above_valence_edge_in_r2scan_ev": 0.87}, {"charges": "0/−1", "above_valence_edge_in_hse06_ev": 4.06, "below_conduction_edge_in_hse06_ev": 1.37, "above_valence_edge_in_r2scan_ev": 3.0}, {"charges": "+2/0", "above_valence_edge_in_hse06_ev": 2.52, "below_conduction_edge_in_hse06_ev": 2.91, "above_valence_edge_in_r2scan_ev": 1.69}], "vertical_levels": [{"from_charge": "+1", "to_charge": "+2", "above_valence_edge_in_hse06_ev": 0.07, "below_conduction_edge_in_hse06_ev": 5.36}, {"from_charge": "+1", "to_charge": "0", "above_valence_edge_in_hse06_ev": 2.86, "below_conduction_edge_in_hse06_ev": 2.57}, {"from_charge": "0", "to_charge": "+1", "above_valence_edge_in_hse06_ev": 0.41, "below_conduction_edge_in_hse06_ev": 5.02}, {"from_charge": "−1", "to_charge": "0", "above_valence_edge_in_hse06_ev": 0.64, "below_conduction_edge_in_hse06_ev": 4.79}], "u_by_charge_in_hse06_ev": {"+1": -2.07, "0": 2.58}, "states_in_hse06": [{"charge": "+2", "unpaired_electrons": 0, "lowest_of_the_charges_tried_at_fermi_levels": "below 2.52 eV", "formation_energy_in_r2scan_ev": 6.11, "correction_included_in_hse06_ev": -0.25, "bonds_of_the_added_S": "O at 1.44, O at 1.46, O at 1.46, O at 1.50 Å", "unpaired_electrons_tried_in_either_method": [0], "starts": {"HSE06": 1, "r²SCAN": 11}, "largest_force_ev_per_angstrom": 0.02, "relaxed_positions_of_atoms_that_moved_over_0.15_angstrom": {"Hf1": [1.83, 4.1, 5.27], "Hf2": [6.96, 9.43, 4.17], "Hf3": [1.58, 0.62, 4.92], "Hf4": [10.23, 1.75, 2.35], "Hf5": [7.09, 5.53, 1.96], "Hf6": [6.08, 1.42, 8.82], "Hf7": [9.01, 11.59, 10.48], "Hf10": [2.48, 4.29, 9.02], "Hf11": [5.07, 4.2, 7.21], "Hf12": [5.36, 3.91, 10.65], "Hf13": [2.87, 1.48, 7.66], "Hf14": [10.03, 9.3, 5.1], "Hf15": [5.55, 6.65, 9.04], "Hf16": [3.4, 9.55, 9.68], "Hf17": [7.39, 6.66, 5.82], "Hf18": [6.92, 9.16, 0.87], "Hf19": [2.03, 4.11, 1.61], "Hf20": [4.95, 9.75, 6.85], "Hf21": [9.65, 4.5, 0.03], "Hf22": [1.11, 9.28, 2.41], "Hf24": [7.75, 9.13, 8.18], "Hf26": [0.4, 10.06, 8.15], "Hf27": [4.25, 7.29, 1.31], "Hf29": [1.34, 1.18, -0.14], "Hf30": [9.33, 8.11, 10.75], "Hf31": [9.97, 2.61, 7.71], "Hf32": [4.49, 3.05, 3.85], "Hf34": [4.18, 10.62, 2.15], "Hf35": [7.13, 1.2, 5.7], "O36": [5.93, 6.12, 7.06], "O38": [8.39, 10.67, 4.66], "O39": [11.17, 7.73, 1.1], "O40": [1.46, 6.08, 8.31], "O41": [3.47, 3.67, 0.18], "O42": [8.64, 5.15, 6.2], "O43": [4.8, 9.4, 11.27], "O44": [1.45, 2.13, 1.69], "O45": [3.09, 13.1, 5.07], "O46": [9.56, 4.29, 8.74], "O47": [5.52, 5.81, 0.38], "O48": [2.85, 4.24, 3.39], "O49": [10.06, 2.47, 0.25], "O50": [1.45, 2.56, 8.94], "O52": [10.06, 6.62, 9.61], "O53": [5.78, 10.72, 5.16], "O54": [3.98, 5.51, 8.51], "O55": [8.85, 6.33, 1.25], "O56": [6.41, 2.19, 4.16], "O57": [3.32, 8.75, 7.77], "O58": [6.81, 10.83, 7.49], "O59": [7.17, 10.64, 10.05], "O61": [6.69, 8.64, 6.1], "O63": [8.82, 2.35, 6.04], "O64": [1.06, 4.78, 10.42], "O65": [10.86, 10.84, 3.73], "O66": [6.35, 7.48, 1.99], "O67": [8.1, 1.88, 8.79], "O68": [8.8, 9.12, 1.49], "O69": [4.85, 8.85, 3.49], "O70": [2.94, 3.56, 7.05], "O71": [4.59, 1.58, 2.4], "O73": [10.91, 4.11, 6.52], "O75": [3.1, 0.31, 0.28], "O76": [6.27, 4.63, 9.02], "O77": [3.56, 6.87, 3.41], "O78": [8.53, 7.98, 4.43], "O79": [1.27, 8.65, 9.34], "O80": [4.38, 0.16, 8.44], "O81": [0.35, 10.67, 1.1], "O82": [3.39, 11.03, 6.36], "O83": [2.4, -0.39, 3.23], "O84": [8.26, 5.47, 3.66], "O85": [5.06, 4.28, 5.25], "O86": [2.67, 6.04, 1.23], "O87": [5.8, 3.86, 2.18], "O88": [5.7, 6.86, 4.44], "O89": [6.05, 2.4, 6.98], "O90": [5.72, 8.6, 8.44], "O93": [0.79, 1.15, 6.81], "O94": [7.74, 4.17, 0.6], "O95": [6.42, 10.51, 2.39], "O96": [10.74, 7.53, 6.39], "O97": [2.78, 8.77, 1.45], "O98": [3.89, 8.1, 5.5], "O99": [9.37, 9.93, 6.95], "O100": [8.38, 7.27, 7.54], "O101": [0.35, 7.98, 3.76], "O102": [9.45, 9.67, 9.42], "O103": [4.38, 2.77, 8.87], "O104": [7.4, 7.95, 10.07], "O105": [3.57, 7.51, 10.05], "O106": [2.1, 10.96, 9.03], "O107": [10.38, 1.02, 9.0], "S108": [4.47, 7.61, 4.25]}}, {"charge": "+1", "unpaired_electrons": 1, "carriers": "on or beside the defect", "formation_energy_in_r2scan_ev": 8.61, "correction_included_in_hse06_ev": -0.22, "bonds_of_the_added_S": "O at 1.47, O at 1.52, O at 1.55 Å", "atoms_with_most_spin": [{"atom": "S108", "spin": 0.35}, {"atom": "O85", "spin": 0.19, "from_the_added_atom_angstrom": 2.4, "bonds": "Hf at 2.02, Hf at 2.04 Å"}, {"atom": "O74", "spin": 0.13, "from_the_added_atom_angstrom": 2.2, "bonds": "Hf at 1.98, Hf at 2.04 Å"}, {"atom": "O98", "spin": 0.11, "from_the_added_atom_angstrom": 1.5, "bonds": "S at 1.52, Hf at 2.37, Hf at 2.40 Å"}], "unpaired_electrons_tried_in_either_method": [1], "starts": {"HSE06": 1, "r²SCAN": 28}, "largest_force_ev_per_angstrom": 0.037, "relaxed_positions_of_atoms_that_moved_over_0.15_angstrom": {"Hf1": [1.82, 4.01, 5.29], "Hf2": [6.59, 9.17, 4.06], "Hf3": [1.52, 0.54, 4.9], "Hf4": [10.27, 1.78, 2.29], "Hf5": [7.12, 5.57, 2.0], "Hf7": [9.02, 11.48, 10.47], "Hf10": [2.55, 4.29, 9.03], "Hf11": [5.14, 4.22, 7.25], "Hf12": [5.43, 3.93, 10.74], "Hf13": [2.85, 1.48, 7.55], "Hf14": [9.86, 9.33, 5.0], "Hf15": [5.49, 6.7, 9.15], "Hf16": [3.38, 9.56, 9.68], "Hf17": [7.48, 6.67, 5.89], "Hf18": [6.93, 9.22, 0.84], "Hf19": [2.08, 4.15, 1.62], "Hf20": [4.89, 9.69, 6.81], "Hf21": [9.7, 4.49, 0.01], "Hf22": [1.07, 9.3, 2.35], "Hf26": [0.39, 10.04, 8.09], "Hf27": [4.27, 7.44, 1.56], "Hf29": [1.37, 1.19, -0.19], "Hf30": [9.32, 8.08, 10.65], "Hf31": [9.92, 2.57, 7.7], "Hf32": [4.5, 2.94, 3.92], "Hf33": [1.54, 6.93, 10.4], "Hf34": [4.18, 10.6, 2.15], "Hf35": [7.19, 1.02, 5.63], "O36": [5.97, 6.13, 7.09], "O38": [8.19, 10.5, 4.49], "O39": [11.14, 7.75, 1.06], "O40": [1.49, 6.07, 8.26], "O41": [3.54, 3.74, 0.2], "O42": [8.67, 5.11, 6.22], "O43": [4.84, 9.43, 11.19], "O44": [1.5, 2.17, 1.62], "O45": [3.13, 13.03, 5.24], "O46": [9.59, 4.26, 8.73], "O47": [5.54, 5.9, 0.52], "O48": [2.86, 4.09, 3.44], "O49": [10.11, 2.51, 0.21], "O50": [1.5, 2.57, 8.9], "O53": [5.63, 10.6, 5.07], "O54": [3.99, 5.56, 8.48], "O55": [8.87, 6.42, 1.29], "O56": [6.41, 2.13, 4.2], "O57": [3.27, 8.71, 7.75], "O58": [6.73, 10.83, 7.43], "O59": [7.16, 10.62, 9.94], "O61": [6.73, 8.64, 6.15], "O63": [8.81, 2.28, 6.01], "O64": [1.15, 4.83, 10.43], "O65": [10.76, 10.86, 3.7], "O66": [6.57, 7.61, 2.07], "O67": [8.1, 1.85, 8.77], "O68": [8.9, 9.39, 1.14], "O69": [4.71, 8.89, 3.08], "O70": [2.98, 3.61, 7.05], "O71": [4.58, 1.59, 2.43], "O73": [10.91, 4.05, 6.51], "O75": [3.1, 0.29, 0.21], "O76": [6.27, 4.71, 9.09], "O77": [3.84, 6.49, 3.46], "O78": [8.51, 7.88, 4.38], "O79": [1.26, 8.65, 9.33], "O80": [4.34, 0.19, 8.36], "O81": [0.37, 10.73, 1.08], "O82": [3.3, 10.9, 6.32], "O83": [2.3, -0.32, 3.15], "O84": [8.35, 5.38, 3.63], "O85": [5.05, 4.38, 5.23], "O86": [2.67, 6.11, 1.35], "O87": [5.87, 3.83, 2.23], "O88": [5.9, 6.88, 4.46], "O89": [6.05, 2.41, 6.93], "O90": [5.67, 8.61, 8.44], "O93": [0.75, 1.14, 6.78], "O94": [7.78, 4.24, 0.62], "O95": [6.49, 10.57, 2.34], "O96": [10.73, 7.51, 6.36], "O97": [2.7, 8.79, 1.31], "O98": [3.97, 7.92, 5.48], "O99": [9.3, 10.07, 6.85], "O101": [0.31, 8.01, 3.73], "O102": [9.46, 9.61, 9.28], "O103": [4.43, 2.83, 8.87], "O104": [7.38, 7.94, 10.05], "O105": [3.6, 7.51, 10.11], "O106": [2.09, 10.95, 8.94], "O107": [10.38, 1.0, 8.98], "S108": [4.41, 6.63, 4.8]}}, {"charge": "0", "unpaired_electrons": 0, "carriers": "on or beside the defect", "lowest_of_the_charges_tried_at_fermi_levels": "above 2.52 eV and below 4.06 eV", "formation_energy_in_r2scan_ev": 9.48, "bonds_of_the_added_S": "O at 1.50, O at 1.57, O at 1.59 Å", "unpaired_electrons_tried_in_either_method": [0, 2], "starts": {"HSE06": 1, "r²SCAN": 22}, "largest_force_ev_per_angstrom": 0.026, "relaxed_positions_of_atoms_that_moved_over_0.15_angstrom": {"Hf1": [1.8, 4.01, 5.27], "Hf2": [6.59, 9.16, 4.04], "Hf3": [1.54, 0.55, 4.89], "Hf4": [10.29, 1.78, 2.28], "Hf5": [7.12, 5.57, 1.98], "Hf7": [9.03, 11.46, 10.46], "Hf10": [2.54, 4.31, 8.99], "Hf11": [5.16, 4.18, 7.21], "Hf12": [5.42, 3.91, 10.74], "Hf13": [2.87, 1.48, 7.57], "Hf14": [9.88, 9.32, 5.01], "Hf15": [5.49, 6.67, 9.13], "Hf16": [3.36, 9.55, 9.69], "Hf17": [7.48, 6.65, 5.86], "Hf18": [6.92, 9.21, 0.82], "Hf19": [2.09, 4.16, 1.61], "Hf20": [4.88, 9.65, 6.79], "Hf21": [9.71, 4.49, 0.01], "Hf22": [1.09, 9.3, 2.35], "Hf23": [10.07, 6.51, 3.0], "Hf26": [0.4, 10.04, 8.08], "Hf27": [4.28, 7.44, 1.57], "Hf28": [2.01, 7.48, 6.69], "Hf29": [1.37, 1.2, -0.2], "Hf30": [9.34, 8.07, 10.65], "Hf31": [9.92, 2.56, 7.69], "Hf32": [4.51, 2.94, 3.91], "Hf33": [1.55, 6.93, 10.4], "Hf34": [4.19, 10.61, 2.12], "Hf35": [7.2, 0.98, 5.63], "O36": [6.02, 6.09, 7.08], "O37": [1.1, 9.53, 6.09], "O38": [8.21, 10.47, 4.49], "O39": [11.15, 7.75, 1.07], "O40": [1.49, 6.1, 8.28], "O41": [3.54, 3.74, 0.17], "O42": [8.69, 5.11, 6.22], "O43": [4.84, 9.44, 11.16], "O44": [1.51, 2.17, 1.62], "O45": [3.13, 13.02, 5.2], "O46": [9.59, 4.26, 8.72], "O47": [5.54, 5.87, 0.51], "O48": [2.88, 4.11, 3.43], "O49": [10.13, 2.51, 0.2], "O50": [1.5, 2.58, 8.89], "O53": [5.64, 10.57, 5.07], "O54": [4.0, 5.54, 8.43], "O55": [8.88, 6.43, 1.3], "O56": [6.42, 2.05, 4.17], "O57": [3.25, 8.71, 7.76], "O58": [6.72, 10.79, 7.43], "O59": [7.18, 10.6, 9.92], "O61": [6.8, 8.63, 6.15], "O63": [8.81, 2.27, 6.0], "O64": [1.15, 4.83, 10.42], "O65": [10.77, 10.86, 3.69], "O66": [6.57, 7.6, 2.02], "O67": [8.11, 1.84, 8.77], "O68": [8.9, 9.39, 1.13], "O69": [4.74, 8.92, 3.03], "O70": [2.98, 3.6, 7.02], "O71": [4.61, 1.59, 2.39], "O73": [10.91, 4.04, 6.5], "O74": [2.33, 5.88, 5.66], "O75": [3.09, 0.3, 0.2], "O76": [6.25, 4.67, 9.09], "O77": [3.88, 6.57, 3.45], "O78": [8.59, 7.84, 4.34], "O79": [1.26, 8.67, 9.38], "O80": [4.35, 0.16, 8.38], "O81": [0.39, 10.72, 1.07], "O82": [3.32, 10.92, 6.33], "O83": [2.32, -0.32, 3.14], "O84": [8.31, 5.37, 3.64], "O85": [5.2, 4.19, 5.24], "O86": [2.68, 6.11, 1.34], "O87": [5.89, 3.82, 2.21], "O88": [5.96, 7.02, 4.43], "O89": [6.1, 2.36, 6.96], "O90": [5.68, 8.56, 8.41], "O93": [0.75, 1.14, 6.78], "O94": [7.8, 4.25, 0.6], "O95": [6.52, 10.56, 2.32], "O96": [10.71, 7.56, 6.39], "O97": [2.71, 8.79, 1.3], "O98": [3.94, 8.03, 5.45], "O99": [9.31, 10.09, 6.84], "O101": [0.36, 8.01, 3.73], "O102": [9.47, 9.59, 9.26], "O103": [4.4, 2.78, 8.83], "O104": [7.39, 7.93, 10.04], "O105": [3.61, 7.49, 10.1], "O106": [2.09, 10.96, 8.94], "O107": [10.38, 0.99, 8.98], "S108": [4.46, 6.68, 4.83]}}, {"charge": "−1", "unpaired_electrons": 1, "carriers": "on or beside the defect", "lowest_of_the_charges_tried_at_fermi_levels": "above 4.06 eV", "formation_energy_in_r2scan_ev": 12.48, "correction_included_in_hse06_ev": 0.32, "bonds_of_the_added_S": "O at 1.55, O at 1.56 Å", "atoms_with_most_spin": [{"atom": "S108", "spin": 0.62}, {"atom": "O74", "spin": 0.15, "from_the_added_atom_angstrom": 1.6, "bonds": "S at 1.56, Hf at 2.22, Hf at 2.23 Å"}, {"atom": "O98", "spin": 0.13, "from_the_added_atom_angstrom": 1.5, "bonds": "S at 1.55, Hf at 2.25, Hf at 2.36 Å"}], "unpaired_electrons_tried_in_either_method": [1], "starts": {"HSE06": 1, "r²SCAN": 26}, "largest_force_ev_per_angstrom": 0.038, "relaxed_positions_of_atoms_that_moved_over_0.15_angstrom": {"Hf15": [5.4, 6.88, 9.0], "Hf17": [7.47, 6.64, 5.67], "Hf19": [2.75, 4.3, 1.84], "Hf20": [4.89, 9.49, 6.53], "Hf28": [1.87, 7.56, 7.04], "Hf32": [4.66, 2.78, 4.65], "O36": [6.03, 6.39, 6.93], "O41": [3.99, 3.91, 0.36], "O44": [1.71, 2.4, 1.84], "O47": [5.83, 6.01, 0.34], "O55": [8.45, 6.56, 1.6], "O57": [3.51, 8.55, 7.88], "O58": [6.55, 10.92, 7.19], "O76": [6.65, 5.22, 8.99], "O77": [4.57, 5.67, 2.46], "O85": [5.72, 4.3, 5.26], "O91": [10.64, 4.98, 1.76], "S108": [3.7, 6.52, 4.89]}}]}